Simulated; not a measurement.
{"material": "amorphous Al₀.₉Ho₀.₁O₁.₅ on Si", "family": "amorphous insulators on silicon, germanium and other cubic channels", "design": {"channel": "Si", "host": "Al", "guest": "Ho", "share": 0.1, "nitrogen": 0}, "what": "one periodic stack of amorphous Al₀.₉Ho₀.₁O₁.₅ and Si(001), with two interfaces", "formula": "Al47Ho5O94Si88", "method": "A stack is periodic, with two abrupt interfaces on Si(001), and has no native oxide, interlayer, hydrogen or fixed charge. The insulator has just enough extra anions to take the electrons of the faces' cut bonds. The insulator was melted and quenched between the faces by the learned potential PET-MAD, with every mass set to 25 u, under restraints that keep the channel whole, its back bonds free of anions, the anions apart and the film unpolarised. Then r²SCAN relaxed it for up to about eight steps at one k-point, with the channel's inner planes held, and lined up the two sides by the potentials at their atoms. The insulator's edges are medians over 6 cells of the glass alone, which PET-MAD quenched and r²SCAN relaxed. They are from PBE0 with 1/ε∞ of exact exchange, in one snapshot of PET-MAD's zero-point and 300 K vibrations. The channel's edges are HSE06's at r²SCAN's lattice, with the valence edge raised as spin–orbit coupling raises r²SCAN's. The code is our DFT code, but for the channel's lattice and spin–orbit shift and the glass's ε∞, which are VASP's.", "check_against_measurements": {"summary": "This method failed its check, against internal photoemission from one group on 12 channels and photoemission from seven groups on silicon. Between channels, a change in the insulator's conduction edge over the channel's valence edge was 0.68 eV off (root mean square), where 0.5 was allowed and predicting no change gives 0.70. A change of insulator was 0.69 eV off for electrons, against 0.64, and 0.87 for holes, against 0.92. Without silica, both were about twice as far off as predicting no change. Against internal photoemission, the conduction edges of insulators other than silica lay 0.5 eV too low on silicon, on average, and 0.5 eV too high on germanium. Barriers for holes were 0.7 eV too high on average, and Al₂O₃'s and HfO₂'s on silicon 0.9 to 2.3 eV too high. Nine of the alloy channels weren't compared, SiGe among them. The channel's gap, which the barrier for electrons subtracts, is unchecked, as are the density, the permittivity and the bonds.", "properties": {}}, "known_limit": "Where our DFT code holds a lanthanide's 4f shell in the core, it uses pslibrary's PAW files with an added f projector. That projector was set by agreement with VASP, so a repeat in VASP isn't wholly independent.", "caveats": ["The potential feels no long-range field, and it sets where the ions near the interface end up, and so the interface's dipole. Melting eight pairs again in r²SCAN moved their mean barriers by up to 0.7 eV, and the standard errors leave that out.", "A stack has a gap if r²SCAN gives it over 0.3 eV at its one k-point. The others are averaged in, and the mean is unsound if they are the majority.", "The learned potential treated Ho as Y. DFT has Ho with its 4f shell in the core, so the edges leave out any 4f levels.", "By our own rule, a cell is partly crystallised if its cations' strongest Bragg peak is over half a perfect crystal's. Glassy ones have 0.15 to 0.4 of it, and some lie between.", "The hybrid's gaps of these glasses can miss those of real films by about 2 eV either way. Silica's is 9.9 eV against a measured 8.9 (Afanas'ev and Stesmans, 2000)."], "why_null": "On silicon, melts by this potential put the conduction edges of Al₂O₃, AlN and ZrO₂ 0.9 to 1.7 eV below those from internal photoemission, so such melts' barriers are left null where the cations are mostly Al or mostly Zr.", "against_photoemission": "This very pair wasn't compared. In the check's Al₂O₃ on Si, the insulator's conduction edge over the channel's valence edge is 1.37 eV below the median of 4 series of measurements (whose values span 0.6 eV), and the barrier for holes is 1.87 eV above the median of 6 series of measurements (whose values span 1.0 eV). This design may miss by another amount.", "this_stack": {"electron_barrier_ev": null, "hole_barrier_ev": null, "r2scan_gap_at_one_k_point_ev": 1.146}, "mean_of_all_stacks": {"electron_barrier_ev": null, "hole_barrier_ev": null, "percent_with_a_gap": 80.0}, "partly_crystallised": false, "strongest_bragg_peak_of_the_cations": 0.182, "mean_atom_of_the_channel_faces": {"bonds_to_insulator_anions": 2.0, "bonds_to_insulator_cations": 0.125, "bonds_along_the_face": 0.0, "share_with_under_four_bonds": 0.0}, "largest_force_left_ev_angstrom": 0.106, "quench_ps": 14.1, "structure_from_learned_potential": {"lattice_angstrom": [[10.88, 0.0, 0.0], [0.0, 10.88, 0.0], [0.0, 0.0, 30.551]], "sites_fractional": [["Si", 0.9837, 0.9789, 0.4461], ["Si", 0.2667, 0.2814, 0.4448], ["Si", 0.9914, 0.4835, 0.444], ["Si", 0.2773, 0.7714, 0.4467], ["Si", 0.4833, 0.9837, 0.4488], ["Si", 0.7778, 0.2874, 0.4453], ["Si", 0.4884, 0.4733, 0.4455], ["Si", 0.7617, 0.778, 0.449], ["Si", 0.1274, 0.3791, 0.3978], ["Si", 0.3738, 0.1272, 0.4045], ["Si", 0.1301, 0.8753, 0.4027], ["Si", 0.3824, 0.6251, 0.4033], ["Si", 0.629, 0.3756, 0.399], ["Si", 0.8784, 0.1298, 0.4039], ["Si", 0.6222, 0.8786, 0.402], ["Si", 0.8719, 0.6286, 0.4051], ["Si", 0.002, 0.2488, 0.3562], ["Si", 0.2514, 0.0034, 0.3576], ["Si", 0.0005, 0.7493, 0.3583], ["Si", 0.2533, 0.5068, 0.3562], ["Si", 0.5013, 0.2464, 0.357], ["Si", 0.7508, 0.0048, 0.3579], ["Si", 0.5023, 0.7504, 0.3569], ["Si", 0.7515, 0.5059, 0.3567], ["Si", 0.125, 0.125, 0.3116], ["Si", 0.375, 0.375, 0.3116], ["Si", 0.125, 0.625, 0.3116], ["Si", 0.375, 0.875, 0.3116], ["Si", 0.625, 0.125, 0.3116], ["Si", 0.875, 0.375, 0.3116], ["Si", 0.625, 0.625, 0.3116], ["Si", 0.875, 0.875, 0.3116], ["Si", 0.0, 0.0, 0.2671], ["Si", 0.25, 0.25, 0.2671], ["Si", 0.0, 0.5, 0.2671], ["Si", 0.25, 0.75, 0.2671], ["Si", 0.5, 0.0, 0.2671], ["Si", 0.75, 0.25, 0.2671], ["Si", 0.5, 0.5, 0.2671], ["Si", 0.75, 0.75, 0.2671], ["Si", 0.125, 0.375, 0.2226], ["Si", 0.375, 0.125, 0.2226], ["Si", 0.125, 0.875, 0.2226], ["Si", 0.375, 0.625, 0.2226], ["Si", 0.625, 0.375, 0.2226], ["Si", 0.875, 0.125, 0.2226], ["Si", 0.625, 0.875, 0.2226], ["Si", 0.875, 0.625, 0.2226], ["Si", 0.0, 0.25, 0.1781], ["Si", 0.25, 0.0, 0.1781], ["Si", 0.0, 0.75, 0.1781], ["Si", 0.25, 0.5, 0.1781], ["Si", 0.5, 0.25, 0.1781], ["Si", 0.75, 0.0, 0.1781], ["Si", 0.5, 0.75, 0.1781], ["Si", 0.75, 0.5, 0.1781], ["Si", 0.125, 0.125, 0.1335], ["Si", 0.375, 0.375, 0.1335], ["Si", 0.125, 0.625, 0.1335], ["Si", 0.375, 0.875, 0.1335], ["Si", 0.625, 0.125, 0.1335], ["Si", 0.875, 0.375, 0.1335], ["Si", 0.625, 0.625, 0.1335], ["Si", 0.875, 0.875, 0.1335], ["Si", 0.9973, 0.0045, 0.0885], ["Si", 0.2501, 0.2502, 0.0898], ["Si", 0.9976, 0.5003, 0.0901], ["Si", 0.2567, 0.7488, 0.0887], ["Si", 0.502, 0.9971, 0.0907], ["Si", 0.7491, 0.2491, 0.0875], ["Si", 0.5056, 0.4984, 0.0864], ["Si", 0.7517, 0.747, 0.0883], ["Si", 0.1219, 0.3729, 0.047], ["Si", 0.3793, 0.1257, 0.048], ["Si", 0.1327, 0.8847, 0.0477], ["Si", 0.3873, 0.6269, 0.0414], ["Si", 0.6289, 0.3736, 0.0395], ["Si", 0.8689, 0.1212, 0.0414], ["Si", 0.6288, 0.8758, 0.0455], ["Si", 0.8754, 0.6221, 0.0433], ["Si", 0.9841, 0.2633, 0.0014], ["Si", 0.2773, 0.9867, 0.0023], ["Si", 0.0236, 0.7442, 0.008], ["Si", 0.2272, 0.5219, 0.0072], ["Si", 0.5164, 0.2223, 0.0006], ["Si", 0.7223, 0.012, 0.9962], ["Si", 0.491, 0.7812, 0.9977], ["Si", 0.7789, 0.4752, 0.9952], ["O", 0.7436, 0.6251, 0.7997], ["Al", 0.3955, 0.2203, 0.8361], ["Al", 0.0112, 0.8404, 0.8218], ["O", 0.3803, 0.8805, 0.9942], ["Al", 0.7226, 0.868, 0.5411], ["Al", 0.9338, 0.743, 0.9169], ["Al", 0.6006, 0.9393, 0.6341], ["O", 0.0505, 0.6502, 0.5662], ["O", 0.9026, 0.4998, 0.7416], ["O", 0.303, 0.161, 0.6808], ["O", 0.8971, 0.3787, 0.9801], ["O", 0.1365, 0.5745, 0.7153], ["Al", 0.887, 0.3463, 0.6512], ["O", 0.8221, 0.2614, 0.6105], ["O", 0.7812, 0.0188, 0.5303], ["O", 0.7135, 0.2486, 0.4904], ["Al", 0.066, 0.0735, 0.6326], ["O", 0.2743, 0.6498, 0.6408], ["Al", 0.2611, 0.5356, 0.6798], ["O", 0.9953, 0.722, 0.7813], ["O", 0.2589, 0.7335, 0.9225], ["Al", 0.9452, 0.1065, 0.826], ["Al", 0.4108, 0.6347, 0.7605], ["Al", 0.77, 0.4165, 0.7234], ["O", 0.9863, 0.3538, 0.8883], ["O", 0.4094, 0.3587, 0.8649], ["Al", 0.664, 0.1248, 0.5183], ["Al", 0.1669, 0.1935, 0.7661], ["Al", 0.7839, 0.6293, 0.6496], ["Al", 0.8581, 0.6504, 0.7585], ["O", 0.4598, 0.5128, 0.5971], ["O", 0.6944, 0.7603, 0.4982], ["O", 0.3793, 0.0912, 0.8764], ["O", 0.0384, 0.1498, 0.6817], ["O", 0.046, 0.1025, 0.8703], ["O", 0.5351, 0.08, 0.7183], ["Al", 0.9017, 0.6828, 0.578], ["O", 0.5575, 0.5171, 0.4887], ["O", 0.8857, 0.3849, 0.4597], ["O", 0.1851, 0.0373, 0.7488], ["O", 0.168, 0.5167, 0.8783], ["O", 0.032, 0.7951, 0.8765], ["Al", 0.6729, 0.2687, 0.8202], ["Al", 0.7302, 0.9916, 0.8165], ["O", 0.9946, 0.5955, 0.9327], ["O", 0.2826, 0.3986, 0.647], ["O", 0.1526, 0.9507, 0.6555], ["O", 0.7854, 0.1504, 0.8289], ["O", 0.56, 0.2707, 0.6526], ["Al", 0.6659, 0.8469, 0.9114], ["O", 0.8394, 0.0332, 0.7297], ["O", 0.0676, 0.5356, 0.4848], ["O", 0.5986, 0.1564, 0.5699], ["Al", 0.9315, 0.1553, 0.7249], ["Al", 0.6339, 0.5001, 0.7864], ["Al", 0.6919, 0.0151, 0.7121], ["O", 0.238, 0.479, 0.9559], ["Ho", 0.1803, 0.1356, 0.5451], ["Ho", 0.5367, 0.4747, 0.6655], ["O", 0.1972, 0.2363, 0.4878], ["O", 0.8831, 0.5371, 0.8635], ["O", 0.7547, 0.5101, 0.9439], ["O", 0.5799, 0.6489, 0.8708], ["Al", 0.2933, 0.4232, 0.9002], ["Al", 0.4273, 0.71, 0.9027], ["Al", 0.4403, 0.1114, 0.5767], ["O", 0.6229, 0.1228, 0.9874], ["Al", 0.0706, 0.2237, 0.9057], ["O", 0.7786, 0.4675, 0.6641], ["O", 0.2609, 0.5236, 0.5574], ["O", 0.2542, 0.0388, 0.9518], ["O", 0.5543, 0.0338, 0.4919], ["Al", 0.3425, 0.6507, 0.5869], ["O", 0.6328, 0.8623, 0.5864], ["O", 0.702, 0.3509, 0.7718], ["O", 0.0878, 0.4907, 0.7947], ["O", 0.4773, 0.5361, 0.8005], ["O", 0.8778, 0.8228, 0.5514], ["O", 0.3912, 0.5412, 0.7129], ["O", 0.92, 0.7112, 0.6352], ["Al", 0.4644, 0.1492, 0.6736], ["O", 0.231, 0.7316, 0.4963], ["O", 0.2708, 0.714, 0.7753], ["O", 0.7849, 0.7451, 0.895], ["O", 0.6201, 0.6549, 0.6546], ["O", 0.5189, 0.7483, 0.7483], ["O", 0.7933, 0.7076, 0.7107], ["O", 0.652, 0.949, 0.7696], ["Al", 0.1682, 0.2763, 0.6658], ["O", 0.3793, 0.8776, 0.4699], ["Al", 0.8976, 0.4678, 0.9187], ["O", 0.4129, 0.9523, 0.796], ["O", 0.8497, 0.2837, 0.7052], ["O", 0.3557, 0.2501, 0.5717], ["Al", 0.1505, 0.6063, 0.5253], ["O", 0.438, 0.2489, 0.9567], ["O", 0.6379, 0.5255, 0.7284], ["O", 0.8911, 0.9483, 0.8197], ["O", 0.769, 0.5983, 0.5857], ["O", 0.1358, 0.6426, 0.9956], ["O", 0.4015, 0.5503, 0.9017], ["O", 0.3461, 0.9018, 0.7192], ["Al", 0.0461, 0.4373, 0.7236], ["Ho", 0.5988, 0.605, 0.5473], ["Al", 0.9352, 0.9694, 0.539], ["O", 0.6481, 0.4262, 0.845], ["O", 0.6338, 0.9396, 0.8625], ["Al", 0.6315, 0.721, 0.7078], ["O", 0.974, 0.8172, 0.9654], ["O", 0.446, 0.7283, 0.5494], ["O", 0.5393, 0.7694, 0.9452], ["O", 0.5449, 0.1723, 0.8233], ["Al", 0.3338, 0.4026, 0.5892], ["O", 0.0344, 0.1915, 0.9597], ["O", 0.2665, 0.2274, 0.806], ["O", 0.0031, 0.1815, 0.7785], ["Al", 0.6818, 0.1947, 0.6202], ["O", 0.1607, 0.8983, 0.8182], ["O", 0.2471, 0.7903, 0.5765], ["O", 0.7036, 0.0587, 0.651], ["O", 0.3427, 0.0086, 0.5469], ["Ho", 0.2088, 0.907, 0.8895], ["O", 0.737, 0.9414, 0.9502], ["O", 0.0251, 0.0117, 0.5825], ["Al", 0.2474, 0.0124, 0.6964], ["Al", 0.5012, 0.4986, 0.8588], ["Al", 0.0346, 0.4746, 0.8483], ["Al", 0.2678, 0.9034, 0.7746], ["Al", 0.1596, 0.6077, 0.9282], ["O", 0.3765, 0.3782, 0.4584], ["O", 0.8753, 0.8766, 0.4586], ["Al", 0.1332, 0.6306, 0.7706], ["O", 0.0332, 0.0152, 0.4961], ["O", 0.0358, 0.3982, 0.6642], ["O", 0.4655, 0.0378, 0.6289], ["Ho", 0.1161, 0.7687, 0.6272], ["O", 0.2258, 0.2709, 0.9088], ["O", 0.612, 0.8777, 0.6884], ["O", 0.4036, 0.851, 0.8754], ["Al", 0.335, 0.1627, 0.9262], ["Al", 0.4987, 0.9226, 0.7453], ["Al", 0.4753, 0.9757, 0.8486], ["O", 0.1419, 0.2048, 0.6118], ["Al", 0.3388, 0.8448, 0.5329], ["Al", 0.7371, 0.6167, 0.8589], ["O", 0.1554, 0.3151, 0.7267]]}, "structure_after_r2scan": {"lattice_angstrom": [[10.88, 0.0, 0.0], [0.0, 10.88, 0.0], [0.0, 0.0, 30.551]], "sites_fractional": [["Si", 0.9809, 0.975, 0.4448], ["Si", 0.2648, 0.2771, 0.4437], ["Si", 0.989, 0.479, 0.4423], ["Si", 0.2738, 0.7682, 0.445], ["Si", 0.4809, 0.9785, 0.4469], ["Si", 0.7764, 0.2823, 0.4435], ["Si", 0.4859, 0.4699, 0.4455], ["Si", 0.7585, 0.7745, 0.4471], ["Si", 0.1268, 0.3764, 0.3969], ["Si", 0.3728, 0.1245, 0.4038], ["Si", 0.128, 0.8735, 0.4016], ["Si", 0.381, 0.6217, 0.4032], ["Si", 0.6271, 0.374, 0.3987], ["Si", 0.8778, 0.1265, 0.4029], ["Si", 0.6202, 0.8756, 0.4005], ["Si", 0.8699, 0.6255, 0.4045], ["Si", 0.0009, 0.2474, 0.3555], ["Si", 0.2505, 0.0019, 0.3568], ["Si", 0.9982, 0.7473, 0.3577], ["Si", 0.2521, 0.5049, 0.3556], ["Si", 0.5001, 0.2454, 0.3566], ["Si", 0.7497, 0.0029, 0.3571], ["Si", 0.4997, 0.7476, 0.3562], ["Si", 0.7498, 0.5036, 0.3562], ["Si", 0.125, 0.125, 0.3116], ["Si", 0.375, 0.375, 0.3116], ["Si", 0.125, 0.625, 0.3116], ["Si", 0.375, 0.875, 0.3116], ["Si", 0.625, 0.125, 0.3116], ["Si", 0.875, 0.375, 0.3116], ["Si", 0.625, 0.625, 0.3116], ["Si", 0.875, 0.875, 0.3116], ["Si", 0.0, 0.0, 0.2671], ["Si", 0.25, 0.25, 0.2671], ["Si", 0.0, 0.5, 0.2671], ["Si", 0.25, 0.75, 0.2671], ["Si", 0.5, 0.0, 0.2671], ["Si", 0.75, 0.25, 0.2671], ["Si", 0.5, 0.5, 0.2671], ["Si", 0.75, 0.75, 0.2671], ["Si", 0.125, 0.375, 0.2226], ["Si", 0.375, 0.125, 0.2226], ["Si", 0.125, 0.875, 0.2226], ["Si", 0.375, 0.625, 0.2226], ["Si", 0.625, 0.375, 0.2226], ["Si", 0.875, 0.125, 0.2226], ["Si", 0.625, 0.875, 0.2226], ["Si", 0.875, 0.625, 0.2226], ["Si", 0.0, 0.25, 0.1781], ["Si", 0.25, 0.0, 0.1781], ["Si", 0.0, 0.75, 0.1781], ["Si", 0.25, 0.5, 0.1781], ["Si", 0.5, 0.25, 0.1781], ["Si", 0.75, 0.0, 0.1781], ["Si", 0.5, 0.75, 0.1781], ["Si", 0.75, 0.5, 0.1781], ["Si", 0.125, 0.125, 0.1335], ["Si", 0.375, 0.375, 0.1335], ["Si", 0.125, 0.625, 0.1335], ["Si", 0.375, 0.875, 0.1335], ["Si", 0.625, 0.125, 0.1335], ["Si", 0.875, 0.375, 0.1335], ["Si", 0.625, 0.625, 0.1335], ["Si", 0.875, 0.875, 0.1335], ["Si", 0.9964, 0.0052, 0.0883], ["Si", 0.2487, 0.2511, 0.0896], ["Si", 0.9971, 0.5003, 0.0897], ["Si", 0.2553, 0.7498, 0.0886], ["Si", 0.5002, 0.9977, 0.0903], ["Si", 0.747, 0.2494, 0.0873], ["Si", 0.5037, 0.4996, 0.0865], ["Si", 0.7504, 0.7481, 0.0883], ["Si", 0.1196, 0.372, 0.0458], ["Si", 0.3748, 0.1247, 0.0474], ["Si", 0.1298, 0.8837, 0.0471], ["Si", 0.3844, 0.6275, 0.0408], ["Si", 0.6234, 0.3727, 0.0392], ["Si", 0.8656, 0.1205, 0.0411], ["Si", 0.6262, 0.8754, 0.0449], ["Si", 0.8729, 0.6224, 0.0432], ["Si", 0.9784, 0.2637, 0.0009], ["Si", 0.2734, 0.9849, 0.0016], ["Si", 0.0195, 0.744, 0.0071], ["Si", 0.2238, 0.523, 0.0064], ["Si", 0.5107, 0.2213, 0.9997], ["Si", 0.7168, 0.0136, 0.9959], ["Si", 0.4873, 0.7824, 0.9968], ["Si", 0.7739, 0.4759, 0.996], ["O", 0.737, 0.6168, 0.7977], ["Al", 0.3825, 0.2172, 0.8359], ["Al", 0.0062, 0.8361, 0.8201], ["O", 0.3789, 0.8834, 0.9906], ["Al", 0.7178, 0.8624, 0.5389], ["Al", 0.928, 0.7449, 0.9159], ["Al", 0.5942, 0.9325, 0.6312], ["O", 0.0446, 0.6453, 0.5643], ["O", 0.895, 0.49, 0.7396], ["O", 0.2971, 0.1548, 0.6787], ["O", 0.891, 0.3797, 0.9801], ["O", 0.1292, 0.5667, 0.7141], ["Al", 0.8782, 0.3389, 0.6489], ["O", 0.8127, 0.2572, 0.6075], ["O", 0.7773, 0.0132, 0.5289], ["O", 0.7106, 0.2413, 0.488], ["Al", 0.0626, 0.0661, 0.6308], ["O", 0.2642, 0.6446, 0.639], ["Al", 0.2541, 0.5309, 0.6783], ["O", 0.9883, 0.7172, 0.7792], ["O", 0.2526, 0.7341, 0.9205], ["Al", 0.9361, 0.1027, 0.824], ["Al", 0.4052, 0.6304, 0.7585], ["Al", 0.7617, 0.4055, 0.7217], ["O", 0.9746, 0.355, 0.888], ["O", 0.398, 0.3565, 0.8635], ["Al", 0.6605, 0.119, 0.5166], ["Al", 0.1577, 0.1874, 0.7642], ["Al", 0.7782, 0.6211, 0.6483], ["Al", 0.852, 0.6413, 0.7568], ["O", 0.4535, 0.508, 0.5962], ["O", 0.6898, 0.7554, 0.4958], ["O", 0.3648, 0.0893, 0.876], ["O", 0.0341, 0.1435, 0.6794], ["O", 0.0355, 0.1044, 0.8683], ["O", 0.5303, 0.0725, 0.7157], ["Al", 0.8959, 0.6758, 0.5768], ["O", 0.5539, 0.5122, 0.4893], ["O", 0.8843, 0.3794, 0.4579], ["O", 0.1788, 0.0317, 0.7469], ["O", 0.1587, 0.5166, 0.8782], ["O", 0.0269, 0.7944, 0.8752], ["Al", 0.6596, 0.258, 0.8183], ["Al", 0.7238, 0.9844, 0.815], ["O", 0.9868, 0.5967, 0.9317], ["O", 0.2739, 0.3937, 0.6453], ["O", 0.1486, 0.9434, 0.6539], ["O", 0.7755, 0.1433, 0.8263], ["O", 0.5519, 0.2651, 0.6501], ["Al", 0.6599, 0.8499, 0.9109], ["O", 0.8368, 0.0196, 0.7236], ["O", 0.0654, 0.5297, 0.4832], ["O", 0.5914, 0.1518, 0.5674], ["Al", 0.9246, 0.1452, 0.7218], ["Al", 0.6267, 0.4893, 0.7853], ["Al", 0.6868, 0.0071, 0.709], ["O", 0.2359, 0.4804, 0.9551], ["Ho", 0.1746, 0.1302, 0.5432], ["Ho", 0.5304, 0.4684, 0.6647], ["O", 0.1923, 0.2304, 0.4859], ["O", 0.8726, 0.5389, 0.8633], ["O", 0.7467, 0.5126, 0.945], ["O", 0.576, 0.6431, 0.8687], ["Al", 0.2846, 0.4238, 0.8993], ["Al", 0.421, 0.7101, 0.9011], ["Al", 0.4337, 0.1068, 0.5744], ["O", 0.6187, 0.1245, 0.9856], ["Al", 0.0594, 0.2242, 0.9046], ["O", 0.7706, 0.4593, 0.6625], ["O", 0.2553, 0.5187, 0.5559], ["O", 0.2438, 0.0373, 0.9514], ["O", 0.5517, 0.0266, 0.4903], ["Al", 0.3353, 0.6457, 0.5857], ["O", 0.6259, 0.8537, 0.5837], ["O", 0.6921, 0.3382, 0.7695], ["O", 0.0787, 0.4885, 0.7953], ["O", 0.4705, 0.5318, 0.7984], ["O", 0.8716, 0.816, 0.5499], ["O", 0.3856, 0.5379, 0.7105], ["O", 0.9152, 0.7024, 0.6338], ["Al", 0.4581, 0.1424, 0.6714], ["O", 0.2251, 0.7287, 0.4944], ["O", 0.2641, 0.7086, 0.773], ["O", 0.7794, 0.7505, 0.8931], ["O", 0.6137, 0.6462, 0.6529], ["O", 0.5137, 0.7437, 0.746], ["O", 0.7864, 0.6975, 0.7088], ["O", 0.6479, 0.9442, 0.7674], ["Al", 0.1607, 0.2699, 0.6637], ["O", 0.376, 0.8731, 0.4674], ["Al", 0.8875, 0.4696, 0.9187], ["O", 0.4071, 0.9471, 0.7946], ["O", 0.8412, 0.2734, 0.7024], ["O", 0.3491, 0.2453, 0.5695], ["Al", 0.1458, 0.6021, 0.5238], ["O", 0.4301, 0.246, 0.9558], ["O", 0.6307, 0.5144, 0.7271], ["O", 0.8852, 0.9433, 0.8175], ["O", 0.763, 0.5924, 0.5842], ["O", 0.1321, 0.6434, 0.9932], ["O", 0.3934, 0.5511, 0.8986], ["O", 0.3415, 0.8968, 0.7178], ["Al", 0.0377, 0.4303, 0.7205], ["Ho", 0.5915, 0.6027, 0.5475], ["Al", 0.9307, 0.9623, 0.5379], ["O", 0.634, 0.4117, 0.8421], ["O", 0.6275, 0.9383, 0.8612], ["Al", 0.6254, 0.7159, 0.7056], ["O", 0.9699, 0.817, 0.9645], ["O", 0.438, 0.7229, 0.5477], ["O", 0.5354, 0.7672, 0.9441], ["O", 0.531, 0.1597, 0.8234], ["Al", 0.3273, 0.3974, 0.5878], ["O", 0.0245, 0.1916, 0.9586], ["O", 0.2574, 0.2208, 0.8041], ["O", 0.9935, 0.1729, 0.7755], ["Al", 0.6736, 0.1899, 0.6179], ["O", 0.1559, 0.8939, 0.8167], ["O", 0.2396, 0.7847, 0.5747], ["O", 0.6953, 0.0529, 0.6475], ["O", 0.3357, 0.0039, 0.5444], ["Ho", 0.2057, 0.9055, 0.8879], ["O", 0.7317, 0.9433, 0.9496], ["O", 0.0215, 0.003, 0.5811], ["Al", 0.2421, 0.0063, 0.6948], ["Al", 0.494, 0.4949, 0.857], ["Al", 0.0246, 0.4755, 0.8487], ["Al", 0.2624, 0.8987, 0.773], ["Al", 0.1525, 0.609, 0.9279], ["O", 0.3742, 0.374, 0.4577], ["O", 0.8724, 0.8727, 0.4568], ["Al", 0.1266, 0.6239, 0.7696], ["O", 0.029, 0.0106, 0.495], ["O", 0.027, 0.3909, 0.6617], ["O", 0.4588, 0.0314, 0.6261], ["Ho", 0.1094, 0.7641, 0.6252], ["O", 0.215, 0.2713, 0.908], ["O", 0.6087, 0.8705, 0.6851], ["O", 0.3996, 0.8526, 0.8743], ["Al", 0.323, 0.1625, 0.9261], ["Al", 0.4931, 0.9183, 0.7443], ["Al", 0.4693, 0.9806, 0.8469], ["O", 0.1363, 0.1981, 0.6096], ["Al", 0.3319, 0.8399, 0.5316], ["Al", 0.7329, 0.6248, 0.8566], ["O", 0.147, 0.3092, 0.7248]]}, "definitions": "The barrier for holes is the channel's valence edge less the insulator's, and that for electrons is the insulator's conduction edge less the channel's. By our own rule, the glass's valence edge passes over one filled level for every 20 anions, which in oxides usually puts it 0.2 to 0.7 eV under the highest, and with nitrogen can put it further. Its conduction edge passes over up to as many empty levels that are spread over fewer than ten atoms.", "run_times": ["r²SCAN and HSE06 on the channel's crystal in our DFT code (8 atoms): 26 s on 16 vCPUs (Intel Xeon).", "melt, quench and vibrations of the glass with PET-MAD, 6 runs (120 atoms): 2,425 to 4,408 s each on 4 vCPUs (AMD EPYC).", "r²SCAN relaxation of the glass in our DFT code, 6 runs (120 atoms): 76 to 588 s each on 16 vCPUs (AMD EPYC, Intel Xeon).", "levels of the glass in our DFT code, once with HSE06 and twice with dielectric-dependent PBE0, 6 runs (120 atoms): 117 to 457 s each on 16 vCPUs (AMD EPYC, Intel Xeon).", "melt and quench of the insulator on the channel with PET-MAD, 10 runs (234 atoms): 1,118 to 1,549 s each on 16 vCPUs (AMD EPYC).", "r²SCAN relaxation of the stack in our DFT code, 10 runs (234 atoms): 147 to 346 s each on 16 vCPUs (Intel Xeon)."]}